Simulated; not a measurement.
{"formula": "LaBi7Ti6O24", "space_group": "P1", "property": "Bader charges", "method": {"name": "r²SCAN, with Bader's analysis of the density", "program": "our DFT code", "known_error": "In our tests on over 100 crystals, our DFT code's and VASP's mean charges of an element differed by 0.01 e in the median, and by about 0.3 e at most, in perchlorates, where our DFT code's match a calculation with all the electrons."}, "notes": ["Sites are numbered by element in the order of the structure's list, and are given only where an element's atoms differ by 0.05 e or more.", "A Bader charge is not an oxidation state: in a salt it's usually smaller, and in an alloy it also counts how the atoms share the space.", "Our own script averages the atoms' charges, and gives any maximum of the density on a bond between two like atoms of a non-metal or metalloid to those atoms.", "The values leave out spin–orbit coupling.", "The remaining notes are on the crystal's structure and ground state.", "With spin–orbit coupling a gap in r²SCAN is usually too narrow, so it needn't be nearer the real one than the gap without."], "caution": "The crystal's structure or ground state is in some doubt; see the notes after the results.", "values": {"mean_charges_e": {"La": 2.18, "Bi": 1.99, "Ti": 2.31, "O": -1.25}, "charges_of_unlike_sites_e": {"O1": -1.29, "O2": -1.18, "O3": -1.25, "O4": -1.26, "O5": -1.29, "O6": -1.25, "O7": -1.23, "O8": -1.27, "O9": -1.23, "O10": -1.25, "O11": -1.29, "O12": -1.19, "O13": -1.17, "O14": -1.3, "O15": -1.26, "O16": -1.27, "O17": -1.26, "O18": -1.26, "O19": -1.23, "O20": -1.23, "O21": -1.27, "O22": -1.26, "O23": -1.31, "O24": -1.17}, "mean_basin_volumes_Å3": {"La": 16.9, "Bi": 18.0, "Ti": 7.0, "O": 12.7}}, "structure": {"cell": {"a": 5.417, "b": 5.445, "c": 16.851, "alpha": 99.24, "beta": 89.93, "gamma": 90.15}, "sites": [["La", "1a", 0.0083, 0.0007, -0.0017], ["Bi", "1a", 0.0077, 0.8349, 0.7378], ["Bi", "1a", 0.025, 0.094, 0.2939], ["Bi", "1a", 0.4793, 0.5922, 0.2934], ["Bi", "1a", 0.5151, 0.4796, 0.0092], ["Bi", "1a", 0.4967, 0.3342, 0.7378], ["Bi", "1a", 0.5237, 0.1736, 0.4474], ["Bi", "1a", 0.9812, 0.6749, 0.447], ["Ti", "1a", 0.0063, 0.587, 0.1283], ["Ti", "1a", -0.0011, 0.3226, 0.6149], ["Ti", "1a", 0.501, 0.9481, 0.8731], ["Ti", "1a", 0.5021, 0.822, 0.6148], ["Ti", "1a", 0.503, 0.0757, 0.1291], ["Ti", "1a", 0.996, 0.4497, 0.8741], ["O", "1a", 0.0608, 0.4408, 0.7574], ["O", "1a", 0.0596, 0.6429, 0.2334], ["O", "1a", 0.2132, 0.6294, 0.6267], ["O", "1a", 0.2099, 0.2, 0.889], ["O", "1a", 0.2328, 0.3116, 0.0946], ["O", "1a", 0.2757, 0.7113, 0.8923], ["O", "1a", 0.2417, 0.4102, 0.3717], ["O", "1a", 0.2707, 0.8109, 0.0952], ["O", "1a", 0.2614, 0.9097, 0.3716], ["O", "1a", 0.2833, 0.128, 0.6276], ["O", "1a", 0.4359, 0.9337, 0.757], ["O", "1a", 0.4457, 0.1456, 0.2342], ["O", "1a", 0.5546, 0.7784, 0.5108], ["O", "1a", 0.5571, 0.0591, 0.9888], ["O", "1a", 0.7192, 0.37, 0.1164], ["O", "1a", 0.7323, 0.59, 0.65], ["O", "1a", 0.7064, 0.2611, 0.8577], ["O", "1a", 0.7912, 0.7663, 0.8622], ["O", "1a", 0.7417, 0.4103, 0.3713], ["O", "1a", 0.7624, 0.9103, 0.3715], ["O", "1a", 0.7641, 0.0916, 0.6506], ["O", "1a", 0.78, 0.8678, 0.1191], ["O", "1a", 0.9341, 0.5312, 0.9893], ["O", "1a", 0.9466, 0.2756, 0.5108]], "relaxed_in": "r²SCAN", "starting_structure": "a calculated one from the Materials Project"}, "ground_state": {"method": "r²SCAN", "program": "our DFT code", "energy_above_hull_meV_per_atom": 0, "magnetic_order": "none"}, "notes_on_the_results": {"notes": ["The remaining notes are on the crystal's structure and ground state.", "The ground state's band edges weren't searched for again with spin–orbit coupling, so its gap with that may be too wide.", "Without spin–orbit coupling, a wide gap in r²SCAN of an oxide of Bi is typically within about 10% of the measured edge of absorption."]}, "run_times": {"this_property": ["Our DFT code, r²SCAN single point with Bader charges (38 atoms, 84 k-points): 58 s on 16 vCPUs (AMD EPYC)."]}}